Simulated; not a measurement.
{"series": "Core levels of the products of the adsorption of the hydrides of group 16 on bare Ru(0001)", "what_changes": "the element", "about": "These values are gathered from the members' own records, and the series may have further members that aren't given here. A pair of members is compared in the methods that have both. The methods disagree on it if two put it in opposite orders, each by more than any stated margin, and it's otherwise too close to tell if one is within that margin. Signs are counted likewise. A percentage is null where the mean size is within the margin. Agreement between methods doesn't show that they're right.", "quantities": [{"quantity": "shift of the named atom's line from the free molecule's, in eV", "methods_and_checks": ["Plane-wave PAW DFT in VASP 6.6.1, as the difference of total energies with and without a core hole, corrected on a surface for the hole's periodic images. Each functional takes the same structure, which r²SCAN+rVV10 in our DFT code relaxed, mostly from a learned potential's proposal. Each element's binding energies are tied to one measured line, so the functionals' agreement on their size shows little, and it's their changes between members that test them. The runs have a frozen core, and on our test molecules r²SCAN's 2p shifts of Al, Si, P and S were on average 6 to 7% larger than all-electron PySCF's, by up to 0.6 eV, and some metals' were off by as large a share or more. A small shift whose initial- and final-state parts nearly cancel can be off by a larger one. A member with unlike atoms of an element gives the sort that its note names. Unless the quantity names an element, that atom can be of another element from one member to the next, as the one that binds comes first. Outside metals each face has its own zero, its vacuum level, so a change of binding energy between faces includes that of their potentials, and spectra wouldn't show it as it stands. Members can differ in their site and coverage, and their own records have the known errors."], "members": [{"member": "H2S", "note": "2p3/2 of S, bonded to 3 Ru of the surface; counted from free H2S's S bonded to 2 H", "r²SCAN": -3.72, "RPBE": -3.8, "PBEsol": -3.39}, {"member": "H2Se", "note": "3d5/2 of Se, bonded to 3 Ru of the surface; counted from free H2Se's Se bonded to 2 H; its sort is unchecked against measurements", "r²SCAN": -3.56, "RPBE": -3.58, "PBEsol": -3.23}], "agreement": {"margin": 0.1, "all methods": {"on_each_member's_sign": {"agree": 2, "disagree": 0}, "on_each_pair's_order": {"agree": 1, "disagree": 0}}, "RPBE against r²SCAN": {"on_each_member's_sign": {"agree": 2, "disagree": 0}, "on_each_pair's_order": {"agree": 1, "disagree": 0}, "mean_difference": -0.05, "mean_absolute_difference_as_percent_of_the_mean_size": 1.4, "mean_absolute_difference_in_changes_between_members_as_percent_of_their_mean_size": 37.5}, "PBEsol against r²SCAN": {"on_each_member's_sign": {"agree": 2, "disagree": 0}, "on_each_pair's_order": {"agree": 1, "disagree": 0}, "mean_difference": 0.33, "mean_absolute_difference_as_percent_of_the_mean_size": 9.1, "mean_absolute_difference_in_changes_between_members_as_percent_of_their_mean_size": 0.0}}}, {"quantity": "shift from the substrate's own line, of a surface atom that the species has changed, in eV", "methods_and_checks": ["Plane-wave PAW DFT in VASP 6.6.1, as the difference of total energies with and without a core hole, corrected on a surface for the hole's periodic images. Each functional takes the same structure, which r²SCAN+rVV10 in our DFT code relaxed, mostly from a learned potential's proposal. Each element's binding energies are tied to one measured line, so the functionals' agreement on their size shows little, and it's their changes between members that test them. The runs have a frozen core, and on our test molecules r²SCAN's 2p shifts of Al, Si, P and S were on average 6 to 7% larger than all-electron PySCF's, by up to 0.6 eV, and some metals' were off by as large a share or more. A small shift whose initial- and final-state parts nearly cancel can be off by a larger one. A member with unlike atoms of an element gives the sort that its note names. Unless the quantity names an element, that atom can be of another element from one member to the next, as the one that binds comes first. Outside metals each face has its own zero, its vacuum level, so a change of binding energy between faces includes that of their potentials, and spectra wouldn't show it as it stands. Members can differ in their site and coverage, and their own records have the known errors."], "members": [{"member": "H2S", "note": "3d5/2 of surface Ru bonded to 9 Ru, and to S of the species", "r²SCAN": -0.23, "RPBE": -0.23, "PBEsol": -0.23}, {"member": "H2Se", "note": "3d5/2 of surface Ru bonded to 9 Ru, and to Se of the species; its sort is unchecked against measurements", "r²SCAN": -0.28, "RPBE": -0.28, "PBEsol": -0.27}], "agreement": {"margin": 0.1, "all methods": {"on_each_member's_sign": {"agree": 2, "disagree": 0}, "on_each_pair's_order": {"agree": 0, "disagree": 0, "too_close_to_tell": 1}}, "RPBE against r²SCAN": {"on_each_member's_sign": {"agree": 2, "disagree": 0}, "on_each_pair's_order": {"agree": 0, "disagree": 0, "too_close_to_tell": 1}, "mean_difference": 0.0, "mean_absolute_difference_as_percent_of_the_mean_size": 0.0, "mean_absolute_difference_in_changes_between_members_as_percent_of_their_mean_size": null}, "PBEsol against r²SCAN": {"on_each_member's_sign": {"agree": 2, "disagree": 0}, "on_each_pair's_order": {"agree": 0, "disagree": 0, "too_close_to_tell": 1}, "mean_difference": 0.005, "mean_absolute_difference_as_percent_of_the_mean_size": 2.0, "mean_absolute_difference_in_changes_between_members_as_percent_of_their_mean_size": null}}}]}